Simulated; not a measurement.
{"formula": "Tl2YBiS4", "space_group": "P2/m", "property": "spin–orbit splittings at the band edges", "method": {"name": "r²SCAN with spin–orbit coupling", "program": "dft", "known_error": "In our tests on 11 semiconductors with no atom heavier than tellurium, r²SCAN's split-off energies were typically 5% under the measured ones (in Carrier and Wei, arXiv:cond-mat/0403409), while its gaps are usually too narrow, and its spin splittings have had only one test against measurement (Sakano et al., arXiv:1205.3005)."}, "notes": ["The bands, and so the gap, were made self-consistent with spin–orbit coupling, with no atom moved.", "The crystal has an inversion, which with time reversal keeps every level twofold, so no band's spins are split.", "Coordinates of k are in the reciprocal axes of the conventional cell.", "The remaining notes are on the crystal's structure and ground state.", "The ground state's two gaps alone don't show whether spin–orbit coupling has inverted the bands.", "Without spin–orbit coupling, the gap in r²SCAN+rVV10 of a compound of Pb, Bi or Po can be far wider than the real one, as it is in PbTe and Bi₂Te₃.", "With spin–orbit coupling a gap in r²SCAN+rVV10 is usually too narrow, unless the bands are inverted, so it needn't be nearer the real one than the gap without."], "caution": "Some of these results are doubtful; see the notes after them.", "values": {"r²SCAN_gap_without_the_coupling_eV": 1.05, "r²SCAN_gap_with_the_coupling_eV": 0.58, "valence_top_at": "zone-boundary point k = (0, 0, 0.5)", "conduction_bottom_at": "zone-boundary point k = (0.5, 0.5, −0.5)", "valence_spin_splitting_meV": 0, "valence_spin_splitting_coefficient_α_eV_Å": 0, "conduction_spin_splitting_meV": 0, "conduction_spin_splitting_coefficient_α_eV_Å": 0}, "structure": {"cell": {"a": 7.036, "b": 4.038, "c": 7.758, "beta": 107.4}, "sites": [["Tl", "1a", 0, 0, 0], ["Tl", "1e", 0.5, 0.5, 0], ["Y", "1f", 0, 0.5, 0.5], ["Bi", "1g", 0.5, 0, 0.5], ["S", "2m", 0.2275, 0, 0.7028], ["S", "2n", 0.2565, 0.5, 0.2921]], "relaxed_in": "r²SCAN+rVV10", "starting_structure": "a calculated one from the Alexandria database"}, "ground_state": {"method": "r²SCAN+rVV10", "program": "dft", "energy_above_hull_meV_per_atom": 0, "magnetic_order": "none"}, "notes_on_the_results": {"notes": ["In so narrow a gap the coupling may have inverted the bands, which this calculation doesn't check.", "Without the coupling, the conduction edge at the zone-boundary point k = (0.5, 0.5, −0.5) has three levels within 1.12 eV. With it, the second pair of levels there lies 891 meV higher than the first, and the third 1.65 eV higher. The closest fit to one threefold level has a split-off energy of 998 meV. That doesn't count as a value, since levels so far apart may be unrelated, and fit by chance.", "Without the coupling, the valence edge isn't a threefold level that lies clear of the other bands, so it gets no split-off energy."]}, "run_times": {"this_property": ["r²SCAN single point, 2 runs (8 atoms): 7 s (48 k-points) and 14 s (200 k-points) on 4 vCPUs (Intel Xeon).", "r²SCAN single point with band energies, 3 runs (8 atoms, 48 k-points): from 8 s (bands at 11 k-points) to 16 s (bands at 37 k-points) on 4 vCPUs, summing to 35 s.", "r²SCAN+SOC single point with band energies (8 atoms, 48 k-points, with a search for the band edges over many further k-points): 13 s on 16 vCPUs (AMD EPYC).", "Together these used 7.2 vCPU-minutes."]}}